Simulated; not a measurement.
{"formula": "Mg3ZnO4", "space_group": "P-43m", "property": "surface energy and band edges", "of": {"face": "(2 1 0)", "terminations": ["half a plane of Mg, with half a plane of O at 0.52 Å, Mg (out of MgZn) at 1.02 Å and 2 O at 1.53 Å beneath it as cut", "Zn (out of MgZn), with half a plane of O at 0.51 Å, half a plane of Mg at 1.02 Å and 2 O at 1.53 Å beneath it as cut"]}, "method": {"name": "r²SCAN on a slab, with HSE06 for the band edges that are marked so", "program": "dft", "known_error": "In our tests on ten faces, ionisation energies were on average 0.4 eV off in HSE06 and 0.8 in r²SCAN, and up to 1.1 and 1.7 too low (MgO), and seven faces' affinities 0.3 and 0.4 eV off on average, and up to 0.9 and 1.2; the surface energy is untested."}, "notes": ["The band edges are the crystal's own, and leave out the face's states in the gap, which either side may hold.", "The cut isn't flat, but goes round some atoms.", "The cut breaks 10.8 Mg–O (1.97 Å) and 6.5 Zn–O (1.99 Å) bonds per nm², for the two new faces together.", "The slab's two sides differ, so its energy and stress are their means, and any pair of numbers is in the order of the terminations.", "The slab is bare and stoichiometric. A learned potential (PET-OMat) chose its cut and starting positions, from which r²SCAN relaxed it, with its middle held. A reconstruction may have been missed.", "The remaining notes are on the crystal's structure and ground state.", "The gap in r²SCAN is typically 20 to 30% too narrow, by our tests."], "caution": "Some of these results are doubtful; see the notes after them.", "values": {"mean_surface_energy_J_per_m2": 1.94, "ionisation_energy_eV": [5.78, 5.84], "electron_affinity_eV": [2.41, 2.47], "ionisation_energy_hse06_eV": [6.54, 6.51], "electron_affinity_hse06_eV": [2.08, 2.06], "filled_surface_states_above_valence_top_eV": 0.83, "empty_surface_states_below_conduction_bottom_eV": 0.17, "mean_tensile_surface_stress_averaged_over_directions_N_per_m": 0.0, "outer_atoms_move_out_from_slab_middle_A": [{"Mg": -0.93}, {"Zn": -0.54}]}, "structure": {"cell": {"a": 4.557}, "sites": [["Mg", "3c", 0, 0.5, 0.5], ["Zn", "1a", 0, 0, 0], ["O", "4e", 0.2518, 0.2518, 0.2518]], "relaxed_in": "r²SCAN", "starting_structure": "a calculated one from the Alexandria database", "slab": {"atoms": 64, "thickness_A": 16.3, "surface_cell": {"a": 4.56, "b": 10.19, "gamma": 90.0}}}, "ground_state": {"method": "r²SCAN", "program": "dft", "energy_above_hull_meV_per_atom": 107, "magnetic_order": "none"}, "notes_on_the_results": {"notes": ["Relaxing moves Mg atoms by up to 1.4 Å, so the values are of a face that has rearranged, and may no longer end as it was cut.", "The surface stress isn't converged with thickness: a thinner slab gives -0.4 N/m.", "Another cut of this face gives 1.93 J/m².", "The remaining notes are on the crystal's structure and ground state.", "Another structure of this formula, one from the Materials Project in space group Pm-3m, lies 85 meV per atom below the crystal."]}, "run_times": {"this_property": ["The learned potential PET-OMat, first guess at the structure, which DFT may not use (8 atoms): 8 s on 4 vCPUs (AMD EPYC).", "The learned potential PET-OMat, screening and relaxations of candidate slabs, 3 runs (at most 128 atoms): from 75 s (1 face) to 4.8 min (9 faces) on 16 vCPUs, summing to 7.4 min.", "r²SCAN single point, 14 runs (cell with vacuum): from 8 s (40 atoms, 6 k-points) to 2.2 min (72 atoms, 63 k-points) on 16 vCPUs, summing to 9.6 min.", "r²SCAN single point, 8 runs: from 6 s (8 atoms, 160 k-points) to 1.9 min (8 atoms, 2,205 k-points) on 4 vCPUs (Intel Xeon), summing to 4.3 min.", "r²SCAN relaxation in a fixed cell, 8 runs (cell with vacuum): from 15 s (32 atoms, 12 k-points, 4 steps) to 84 s (128 atoms, 4 k-points, 5 steps) on 16 vCPUs (Intel Xeon), summing to 6.4 min.", "r²SCAN single point with band energies, 4 runs (cell with vacuum): from 61 s (48 atoms, 20 k-points, bands at 22 k-points) to 1.9 min (72 atoms, 12 k-points, bands at 20 k-points) on 16 vCPUs, summing to 5.9 min.", "r²SCAN single point with band energies, 2 runs (8 atoms, bands at 1 k-point): 5 s (54 k-points) and 5 s (5×5×5 k-mesh) on 4 vCPUs (Intel Xeon).", "HSE06 single point with band energies (8 atoms, 54 k-points, bands at 1 k-point): 5 s on 16 vCPUs (AMD EPYC).", "HSE06 single point, 4 runs (cell with vacuum): from 40 s (32 atoms, 6 k-points) to 3.6 min (80 atoms, 4 k-points) on 16 vCPUs (Intel Xeon), summing to 6.2 min.", "Together these used 9.8 vCPU-hours.", "These runs were for 5 cuts of its faces together."]}}